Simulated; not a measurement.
{"formula": "Sr2Au9Bi", "space_group": "R-3m", "property": "relaxed structure and formation energy", "method": {"name": "r²SCAN", "program": "dft", "known_error": "On alloys and other crystals with few anions or none in our tests, it missed measured formation enthalpies by 0.05 eV per atom and volumes by 1.5% on average. Its competing phases and elements may have used any of our builds. Put on one zero, their energies agreed within 0.13 meV per atom in nine of ten, but about one magnetic run in fifty ended in another state."}, "notes": ["A learned potential took the relaxation's first steps, and DFT finished it. No distortion of lower symmetry was looked for, except any that an order of spins or orbitals brings, so the crystal may be unstable against one.", "The values with spin–orbit coupling rest on a further run, with no atom moved. All the others leave it out.", "The hull is built from a list of measured and predicted phases of these elements, in the same method. Most of those were relaxed by a learned potential and then loosely by DFT, which in a few left the potential's cell as it was.", "In our tests the cohesive energies of 22 transition metals missed by 0.4 eV per atom on average, and a compound carries its elements' errors in proportion.", "Without spin–orbit coupling, which lowers free atoms of Tl, Pb, Bi and Po, the cohesive energy is too high.", "The states at the Fermi level are averaged over about 0.1 eV.", "A label such as Au1 counts that element's sites, in the structure's order.", "The formation energy is relative to fcc Sr (ferromagnetic in r²SCAN, unlike the real metal; the moments lower that metal by about 8 meV per Sr atom), fcc Au and rhombohedral Bi.", "Our list of phases has no other structure of this formula, so none was compared."], "values": {"formation_energy_eV_per_atom": -0.382, "energy_above_hull_meV_per_atom": 93, "cohesive_energy_eV_per_atom": 3.44, "band_gap_eV": 0.0, "states_at_fermi_level_per_eV_per_atom": 0.22, "unenhanced_sommerfeld_coefficient_mJ_per_K2_per_mol_of_atoms": 0.52, "density_g_per_cm3": 13.77, "volume_Å3_per_atom": 21.67, "magnetic_order": "none", "formation_energy_with_spin_orbit_eV_per_atom": -0.384, "band_gap_with_spin_orbit_eV": 0.0, "states_at_fermi_level_with_spin_orbit_per_eV_per_atom": 0.24, "dimensions_of_bonding": 3, "is_polar": false, "nearest_neighbours_Å": {"Au–Au": 2.81, "Sr–Au": 3.19, "Au–Bi": 3.31}, "neighbours": {"Sr": "12 Au (6 at 3.19, 3 at 3.42 and 3 at 3.54 Å), 1 Bi at 3.70 Å and 3 Sr at 3.74 Å", "Au1": "6 Au at 2.82 Å and 6 Sr at 3.42 Å [icosahedron]", "Au2": "9 Au (3 at 2.81, 3 at 2.86 and 3 at 3.31 Å) and 3 Bi at 3.31 Å", "Au3": "7 Au at 2.81 to 2.91 Å, 3 Sr (2 at 3.19 and 1 at 3.54 Å) and 2 Bi at 3.68 Å [distorted icosahedron]", "Bi": "18 Au (6 at 3.31 and 12 at 3.68 Å) and 2 Sr at 3.70 Å"}, "lowest_mixture_of_other_formulas": [{"formula": "SrAu5", "space_group": "P6/mmm", "share_of_atoms": 0.875, "formation_energy_eV_per_atom": -0.482, "structure_is_from": "the Materials Project"}, {"formula": "SrAuBi", "space_group": "P6_3/mmc", "share_of_atoms": 0.062, "formation_energy_eV_per_atom": -0.846}, {"formula": "Bi", "share_of_atoms": 0.062}], "energy_above_that_mixture_meV_per_atom": 93}, "structure": {"cell": {"a": 5.733, "c": 27.411}, "sites": [["Sr", "6c", 0, 0, 0.365], ["Au", "3a", 0, 0, 0], ["Au", "6c", 0, 0, 0.1671], ["Au", "18h", 0.1644, 0.8356, 0.7494], ["Bi", "3b", 0, 0, 0.5]], "relaxed_in": "r²SCAN", "before_relaxation": {"source": "a calculated one from the Alexandria database", "space_group": "R-3m", "cell": {"a": 5.75, "c": 28.045}, "sites": [["Sr", "6c", 0, 0, 0.3641], ["Au", "3a", 0, 0, 0], ["Au", "6c", 0, 0, 0.1672], ["Au", "18h", 0.1647, 0.8353, 0.7494], ["Bi", "3b", 0, 0, 0.5]]}}, "notes_on_the_results": {"notes": ["No lower state came from starting with parallel spins."]}, "run_times": {"relaxation_and_ground_state": ["The learned potential PET-MAD, first guess at the structure, which DFT may not use (12 atoms): 11 s on 4 vCPUs (AMD EPYC).", "r²SCAN single point, 5 runs (12 atoms): from 9 s (196 k-points, light settings) to 45 s (392 k-points) on 4 vCPUs, summing to 2.0 min.", "r²SCAN relaxation (12 atoms, 196 k-points, 5 steps): 8 s on 16 vCPUs (AMD EPYC).", "r²SCAN single point with band energies (12 atoms, 196 k-points, bands at 98 k-points): 13 s on 16 vCPUs (AMD EPYC).", "r²SCAN single point with density of states (12 atoms, 108 k-points, 864-point k-mesh for the density of states): 13 s on 16 vCPUs (Intel Xeon).", "r²SCAN+SOC single point with density of states (12 atoms, 108 k-points, 864-point k-mesh for the density of states): 77 s on 16 vCPUs (Intel Xeon).", "Together these used 38 vCPU-minutes."]}}